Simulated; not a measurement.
{"formula": "BaCaV2O7", "space_group": "Pnma", "property": "orbital make-up of the electronic states", "method": {"name": "r²SCAN, with Löwdin's projections of the states", "program": "our DFT code", "known_error": "In our tests on 61 crystals, our DFT code and VASP agreed within 0.05 eV on a centre and 1 point on a share nine times in ten, but another choice of orbitals often changes a share by 10 to 60% of itself, and typically moves a centre by 0.1 eV, or by 0.3 for an early metal's d and 0.7 for a metal's p."}, "notes": ["Our DFT code projects the states on free atoms' orbitals, made orthogonal by Löwdin's method, and our own script averages over energy, so counts and shares are approximate.", "A shell's centre is the mean energy of the middle 80% of its filled states, over all its element's atoms, and its marks are the means around their 10% and 90% points. Its count includes its share of the bonds, so a formally empty shell has one too.", "What a shell has below the lowest energy that is counted, as in the 2s bands of N, O and F, is left out, so its count can be short.", "Energies are from the valence-band top, and states are counted down to −12 eV, or −17 for Ba 5p. A shell may have gaps between its marks, so its centre is a mean and needn't be a level. Weight in a distant band can pull a mark far out, and the centre too.", "The shares of the highest filled and the lowest empty state are means over any states that are degenerate with them. Those within 0.3 eV can differ, since a flatter band nearby can outweigh that state.", "The rest of the states lies in shells that aren't named, such as most elements' outer s, or in no orbital, as between the atoms. Most metals' empty p shells aren't projected on, so their neighbours' counts and shares take in part of that weight.", "The empty d shells of Ba and Ca are projected on for the shares, and not for the counts.", "The d shells of Ba and Ca are wide enough to take in part of the neighbours' states, so their weight in the filled states can be too high.", "These states are calculated without spin–orbit coupling, which would split Ba 5p.", "The remaining notes are on the crystal's structure and ground state.", "In our tests on thirteen oxides of pentavalent V, the gap in r²SCAN was from 13% narrower than the measured one to 30% wider, and more often wider."], "structure": {"cell": {"a": 15.481, "b": 5.786, "c": 7.418}, "sites": [["Ba", "4c", 0.2131, 0.25, 0.1376], ["Ca", "4c", 0.4463, 0.25, 0.3854], ["V", "4c", 0.1436, 0.25, 0.6615], ["V", "4c", 0.441, 0.25, 0.8051], ["O", "4c", 0.0369, 0.25, 0.559], ["O", "4c", 0.2237, 0.25, 0.5135], ["O", "4c", 0.3522, 0.25, 0.9261], ["O", "8d", 0.0587, 0.5197, 0.1596], ["O", "8d", 0.1545, 0.0164, 0.7969]], "relaxed_in": "r²SCAN", "starting_structure": "a calculated one from the Materials Project"}, "values": {"filled_shells": {"Ba 5p": {"electrons_per_atom": 6.0, "centre_eV": -9.85, "lower_mark_eV": -9.9, "upper_mark_eV": -9.2}, "V 3d": {"electrons_per_atom": 3.0, "centre_eV": -2.88, "lower_mark_eV": -3.7, "upper_mark_eV": -1.9}, "O 2p": {"electrons_per_atom": 4.9, "centre_eV": -1.83, "lower_mark_eV": -3.3, "upper_mark_eV": -0.4}}, "shares_within_0.3_eV_of_the_valence_band_top_percent": {"O 2p": 96, "Ba 5d": 1, "V 3d": 1, "the rest": 2}, "shares_within_0.3_eV_of_the_conduction_band_bottom_percent": {"V 3d": 72, "O 2p": 21, "Ca 3d": 2, "Ba 5d": 1, "the rest": 4}, "shares_of_the_highest_filled_state_percent": {"O 2p": 98, "the rest": 1}, "shares_of_the_lowest_empty_state_percent": {"V 3d": 75, "O 2p": 17, "Ca 3d": 3, "Ba 5d": 2, "the rest": 3}}, "ground_state": {"method": "r²SCAN", "program": "our DFT code", "energy_above_hull_meV_per_atom": 0, "magnetic_order": "none"}, "notes_on_the_results": {"notes": ["The highest energy at which Ba 5p holds most of the states is −9.71 eV, and the next band begins 5.90 eV above that."]}, "run_times": {"this_property": ["Our DFT code, r²SCAN single point with density of states, 2 runs (44 atoms, 60 k-points, 320-point k-mesh for the density of states): 2.0 to 2.5 min each on 16 vCPUs (AMD EPYC).", "Of these, the runs added for the analysis of the shells (methods run: r²SCAN) used 40 vCPU-minutes.", "Of these, the runs added for the analysis of the band edges (methods run: r²SCAN) used 32 vCPU-minutes.", "A calculation may also rest on runs that weren't added for it."]}}